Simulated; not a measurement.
{"formula": "La3RuPt2", "space_group": "P4/mmm", "property": "Bader charges", "method": {"name": "r²SCAN, with Bader's analysis of the density", "program": "our DFT code", "known_error": "In our tests on over 100 crystals, our DFT code's and VASP's mean charges of an element differed by 0.01 e in the median, and by about 0.3 e at most, in perchlorates, where our DFT code's match a calculation with all the electrons."}, "notes": ["Sites are numbered by element in the order of the structure's list, and are given only where an element's atoms differ by 0.05 e or more.", "A Bader charge is not an oxidation state: in a salt it's usually smaller, and in an alloy it also counts how the atoms share the space.", "Our own script averages the atoms' charges, and gives any maximum of the density on a bond between two like atoms of a non-metal or metalloid to those atoms.", "Electrons between the atoms, as in an electride, count as an atom's unless the density has a maximum there.", "The values leave out spin–orbit coupling."], "values": {"mean_charges_e": {"La": 1.42, "Ru": -1.37, "Pt": -1.44}, "charges_of_unlike_sites_e": {"La1": 1.54, "La2": 1.36}, "mean_basin_volumes_Å3": {"La": 20.6, "Ru": 25.6, "Pt": 27.4}}, "structure": {"cell": {"a": 3.594, "c": 11.019}, "sites": [["La", "1a", 0, 0, 0], ["La", "2g", 0, 0, 0.3394], ["Ru", "1d", 0.5, 0.5, 0.5], ["Pt", "2h", 0.5, 0.5, 0.1657]], "relaxed_in": "r²SCAN", "starting_structure": "a calculated one from the Alexandria database"}, "ground_state": {"method": "r²SCAN", "program": "our DFT code", "energy_above_hull_meV_per_atom": 111, "magnetic_order": "none"}, "run_times": {"this_property": ["Our DFT code, r²SCAN single point with Bader charges (6 atoms, 588 k-points): 20 s on 4 vCPUs (AMD EPYC)."]}}